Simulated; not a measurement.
{"material": "HfO2 with Ce on 6.25% of the cation sites, with the dopants filling adjacent cation planes in turn, normal to the polar phase's b axis, stress-free", "wanted": "its permittivity, stiffness and piezoelectric constants", "series": ["HfO2 with 2 Ce on cation sites, in a cell of 32 formula units, stress-free: the dopants' arrangement changes", "HfO2 with 2 X on cation sites, in a cell of 32 formula units, with the dopants filling adjacent cation planes in turn, normal to the polar phase's b axis, stress-free: the element X changes", "HfO2 with n Ce on cation sites, in a cell of 32 formula units, with the dopants filling adjacent cation planes in turn, normal to the polar phase's b axis, stress-free: the number n changes"], "method": "Plane-wave PAW DFT in our DFT code, at 0 K, in a neutral periodic cell of 32 formula units, Hf30Ce2O64, with a smooth cutoff centred at 570 eV (510 in HSE06). Structures were searched with the learned potential PET-MAD, and relaxed on the forces of r²SCAN+rVV10. The search for the tetragonal phase leans against forms in which Hf and Zr lose their eighth bond, so such a form can lie lower. The cell's edges are relaxed and its angles held, but for the monoclinic one. Values in r²SCAN, PBEsol, LDA and HSE06 are each relaxed again in that functional, on its own lattice. Gaps are between the last filled and the first empty level on four k-points that include Γ, after a search for lower electronic states. Optical permittivities and Born charges are by perturbation theory, on k-points that our DFT code refines. The ions' harmonic response, the stiffness and the Berry phases are by finite differences on the k-point (¼, ¼, ¼), and in HSE06 on those four points.", "definitions": "Permittivities are relative and at fixed strain, stiffnesses are at fixed field, and piezoelectric constants are the proper ones. All are those of one domain, with no part from moving walls, hopping defects or a change of phase. Axes 1, 2 and 3 are x, y and z, which lie along or near each cell's a, b and c. In the polar phase a is the long axis, and c points along the polarisation as counted from the fluorite structure. The tetragonal phase has a cell like the fluorite's, and its fourfold axis is that of its largest shift, which is usually a. d33f is along c, with the plane across it clamped. A mean is a third of the trace. The effective polar frequency is that at which one vibration with all the Born charges' strength would give the ions' part of the permittivity. The shifts are means along axis 3, for a field or a strain along it, and linearity is tested only there. Coordinations are Hoppe's effective ones.", "known_errors": ["Mean errors of r²SCAN+rVV10 against measurements at room temperature, with marks that were set beforehand: monoclinic and polar fluorites' static permittivity, 17% on 4 values (mark 25%); bulk yttria-stabilised zirconia's static permittivity, 21% on 4 values (mark 20%) and 44% on 1 change with doping, which misses; doped tetragonal and cubic films' static permittivity, 41% on 6 values (mark 25%), which misses; yttria-stabilised zirconia's optical permittivity, 9% on 1 value (mark 10%).", "For HfO2 and its alloys alone, the sizes were off by these amounts: static permittivity −31 to +145% (8 values).", "For ZrO2 and its alloys alone, the sizes were off by these amounts: static permittivity −11 to +27% (6 values); optical permittivity +9% (1 value).", "Laboratories differ by up to about half on these permittivities. Stiffnesses, piezoelectric constants, strained films and uncompensated vacancies weren't checked against measurements.", "Against denser k-meshes, in one or two doped cells, the semilocal permittivities, stiffnesses and e33 moved by 0.2% at most, and the shears' e by under 2%, but the one k-point splits tetragonal HfO2's two equal principal values by up to 6%.", "In 16 polar cells VASP, along our DFT code's patterns of shifts, differed on average by 2.9% in the ions' part of ε33, 3.7% in e33 and 0.6% in C33.", "In 3 doped hafnias, the standard deviation between two or three quasi-random arrangements was 0 to 2% in the monoclinic phase's mean static permittivity, 1 to 5% in the polar one's, 18 to 39% in the tetragonal one's and 7 to 43% in e33.", "In 5 doped zirconias, the standard deviation between two or three quasi-random arrangements was 0 to 1% in the monoclinic phase's mean static permittivity, 1 to 10% in the polar one's, 2 to 7% in the tetragonal one's and 3 to 32% in e33."], "doubts": ["Some of these results are doubtful; see the notes after them."], "phases": {"polar orthorhombic (Pca2₁)": {"mean_static_permittivity": {"r²SCAN+rVV10": 22.2, "r²SCAN": 22.9, "PBEsol": 23.6, "LDA": 22.4, "HSE06": 22.0}, "static_permittivity_11_22_33": {"r²SCAN+rVV10": [19.7, 23.9, 23.0], "r²SCAN": [20.2, 24.8, 23.8], "PBEsol": [21.0, 25.8, 24.1], "LDA": [20.0, 24.5, 22.8], "HSE06": [19.3, 23.6, 23.2]}, "mean_optical_permittivity": {"r²SCAN+rVV10": 4.88, "r²SCAN": 4.86, "PBEsol": 5.32, "LDA": 5.34, "HSE06": 4.5}, "e33_C_per_m2": {"r²SCAN+rVV10": -1.57, "r²SCAN": -1.42, "PBEsol": -1.5, "LDA": -1.66, "HSE06": -1.43}, "e31_C_per_m2": {"r²SCAN+rVV10": -1.57, "r²SCAN": -1.83, "PBEsol": -1.52, "LDA": -1.26, "HSE06": -1.87}, "e32_C_per_m2": {"r²SCAN+rVV10": -1.49, "r²SCAN": -1.49, "PBEsol": -1.43, "LDA": -1.4, "HSE06": -1.46}, "e15_C_per_m2": {"r²SCAN+rVV10": -0.21, "r²SCAN": -0.27, "PBEsol": -0.2, "LDA": -0.13, "HSE06": -0.29}, "e24_C_per_m2": {"r²SCAN+rVV10": 0.63, "r²SCAN": 0.62, "PBEsol": 0.67, "LDA": 0.71, "HSE06": 0.53}, "d33_pm_per_V": {"r²SCAN+rVV10": -2.7, "r²SCAN": -2.0, "PBEsol": -2.6, "LDA": -3.3, "HSE06": -2.0}, "d31_pm_per_V": {"r²SCAN+rVV10": -2.4, "r²SCAN": -3.6, "PBEsol": -2.4, "LDA": -1.2, "HSE06": -3.9}, "d32_pm_per_V": {"r²SCAN+rVV10": -1.8, "r²SCAN": -1.7, "PBEsol": -1.9, "LDA": -1.8, "HSE06": -1.5}, "d15_pm_per_V": {"r²SCAN+rVV10": -2.2, "r²SCAN": -3.0, "PBEsol": -2.2, "LDA": -1.3, "HSE06": -3.3}, "d24_pm_per_V": {"r²SCAN+rVV10": 6.6, "r²SCAN": 6.6, "PBEsol": 7.7, "LDA": 7.6, "HSE06": 5.6}, "d33f_pm_per_V": {"r²SCAN+rVV10": -4.05, "r²SCAN": -3.62, "PBEsol": -4.0, "LDA": -4.33, "HSE06": -3.56}, "C11_C22_C33_GPa": {"r²SCAN+rVV10": [396, 407, 392], "r²SCAN": [372, 405, 396], "PBEsol": [378, 389, 377], "LDA": [415, 409, 389], "HSE06": [367, 414, 405]}, "C23_C13_C12_GPa": {"r²SCAN+rVV10": [134, 119, 157], "r²SCAN": [133, 110, 146], "PBEsol": [132, 118, 152], "LDA": [141, 135, 171], "HSE06": [134, 107, 144]}, "C44_C55_C66_GPa": {"r²SCAN+rVV10": [96, 95, 134], "r²SCAN": [94, 88, 128], "PBEsol": [88, 88, 126], "LDA": [93, 97, 136], "HSE06": [96, 87, 128]}, "Hill_bulk_and_shear_moduli_GPa": {"r²SCAN+rVV10": [224, 116], "r²SCAN": [216, 112], "PBEsol": [216, 108], "LDA": [234, 115], "HSE06": [217, 114]}, "gap_eV": {"r²SCAN+rVV10": 2.42, "r²SCAN": 2.37, "PBEsol": 2.13, "LDA": 2.19, "HSE06": 4.14}, "lattice_constants_A": {"r²SCAN+rVV10": [5.252, 5.047, 5.07], "r²SCAN": [5.269, 5.059, 5.087], "PBEsol": [5.248, 5.046, 5.068], "LDA": [5.202, 5.006, 5.024], "HSE06": [5.265, 5.06, 5.086]}, "what_explains_them_in_r²SCAN+rVV10": {"volume_per_cation_site_A3": 33.6, "density_g_per_cm3": 10.285, "by_element": {"Ce": {"coordination": 6.7, "bond_A": 2.263, "bader_charge_e": 2.42, "mean_born_charge_e": 5.45, "shift_against_O_pm_per_MV_per_cm": 1.03, "shift_against_O_pm_per_percent_of_strain": -1.87}, "Hf": {"coordination": 6.8, "bond_A": 2.134, "bader_charge_e": 2.73, "mean_born_charge_e": 5.24, "shift_against_O_pm_per_MV_per_cm": 0.72, "shift_against_O_pm_per_percent_of_strain": -1.08}, "O": {"coordination": 3.4, "bond_A": 2.138, "bader_charge_e": -1.36, "mean_born_charge_e": -2.63}}, "largest_shear_stress_that_the_held_shape_leaves_GPa": 0.6, "anions'_mean_polar_shift_A": 0.282, "effective_polar_frequency_per_cm": 303, "ions'_part_of_the_permittivity_33": {"linear": 18.2, "between fields of ±1 MV/cm": 18.2}, "with_the_ions_clamped": {"e33_C_per_m2": 0.63, "C33_GPa": 444}, "ions'_part_of_e33_C_per_m2": {"linear": -2.2, "between strains of ±0.5%": -2.2}}}, "tetragonal (P4₂/nmc)": {"mean_static_permittivity": {"r²SCAN+rVV10": 77.2, "r²SCAN": 130.3, "PBEsol": 79.0, "LDA": 51.9, "HSE06": 82.6}, "static_permittivity's_principal_values": {"r²SCAN+rVV10": [18.3, 102.9, 110.3], "r²SCAN": [18.3, 179.4, 193.2], "PBEsol": [19.7, 104.5, 112.9], "LDA": [19.9, 66.1, 69.8], "HSE06": [18.6, 111.9, 117.3]}, "mean_optical_permittivity": {"r²SCAN+rVV10": 4.91, "r²SCAN": 4.88, "PBEsol": 5.36, "LDA": 5.4, "HSE06": 4.54}, "Hill_bulk_and_shear_moduli_GPa": {"r²SCAN+rVV10": [204, 69]}, "gap_eV": {"r²SCAN+rVV10": 2.75, "r²SCAN": 2.7, "PBEsol": 2.45, "LDA": 2.52, "HSE06": 4.37}, "lattice_constants_A": {"r²SCAN+rVV10": [5.195, 5.072, 5.07], "r²SCAN": [5.221, 5.083, 5.082], "PBEsol": [5.182, 5.069, 5.068], "LDA": [5.116, 5.028, 5.027], "HSE06": [5.205, 5.081, 5.08]}, "share_of_Hf_and_Zr_with_eight_bonds_of_those_that_vacancies_allow": {"r²SCAN+rVV10": 1.0, "r²SCAN": 1.0, "PBEsol": 1.0, "LDA": 1.0, "HSE06": 1.0}, "what_explains_them_in_r²SCAN+rVV10": {"volume_per_cation_site_A3": 33.4, "density_g_per_cm3": 10.346, "by_element": {"Ce": {"coordination": 7.7, "bond_A": 2.289, "bader_charge_e": 2.42, "mean_born_charge_e": 5.32, "shift_against_O_pm_per_MV_per_cm": 3.0}, "Hf": {"coordination": 6.6, "bond_A": 2.141, "bader_charge_e": 2.74, "mean_born_charge_e": 5.31, "shift_against_O_pm_per_MV_per_cm": 3.97}, "O": {"coordination": 3.3, "bond_A": 2.15, "bader_charge_e": -1.36, "mean_born_charge_e": -2.66}}, "anions'_mean_tetragonal_shift_along_a_b_c_A": [0.26, 0.03, 0.03], "effective_polar_frequency_per_cm": 149, "ions'_part_of_the_permittivity_33": {"linear": 98.3, "between fields of ±1 MV/cm": 95.5}}}, "monoclinic (P2₁/c)": {"mean_static_permittivity": {"r²SCAN+rVV10": 18.2, "r²SCAN": 18.6, "PBEsol": 19.2, "LDA": 18.4, "HSE06": 17.8}, "static_permittivity's_principal_values": {"r²SCAN+rVV10": [15.1, 18.9, 20.7], "r²SCAN": [15.5, 19.2, 21.1], "PBEsol": [15.9, 19.8, 21.9], "LDA": [15.1, 19.0, 21.0], "HSE06": [15.1, 18.3, 20.1]}, "mean_optical_permittivity": {"r²SCAN+rVV10": 4.72, "r²SCAN": 4.68, "PBEsol": 5.12, "LDA": 5.15, "HSE06": 4.33}, "Hill_bulk_and_shear_moduli_GPa": {"r²SCAN+rVV10": [176, 99]}, "gap_eV": {"r²SCAN+rVV10": 2.45, "r²SCAN": 2.41, "PBEsol": 2.17, "LDA": 2.23, "HSE06": 4.19}, "lattice_constants_A": {"r²SCAN+rVV10": [5.273, 5.119, 5.208], "r²SCAN": [5.317, 5.145, 5.204], "PBEsol": [5.29, 5.127, 5.198], "LDA": [5.23, 5.079, 5.164], "HSE06": [5.327, 5.156, 5.192]}, "what_explains_them_in_r²SCAN+rVV10": {"angles_deg": [90.0, 90.0, 99.0], "volume_per_cation_site_A3": 34.71, "density_g_per_cm3": 9.955, "by_element": {"Ce": {"coordination": 6.7, "bond_A": 2.252, "bader_charge_e": 2.41, "mean_born_charge_e": 5.43, "shift_against_O_pm_per_MV_per_cm": 0.62}, "Hf": {"coordination": 6.7, "bond_A": 2.129, "bader_charge_e": 2.72, "mean_born_charge_e": 5.17, "shift_against_O_pm_per_MV_per_cm": 0.51}, "O": {"coordination": 3.4, "bond_A": 2.136, "bader_charge_e": -1.35, "mean_born_charge_e": -2.59}}, "largest_shear_stress_that_the_held_shape_leaves_GPa": 0.4, "effective_polar_frequency_per_cm": 338, "ions'_part_of_the_permittivity_33": {"linear": 14.1, "between fields of ±1 MV/cm": 14.1}}}}, "changes": {"from": "HfO2 with Ce on 6.25% of the cation sites, stress-free", "the polar phase's mean static permittivity": {"r²SCAN+rVV10": 0.1, "r²SCAN": 0.0, "PBEsol": 0.0, "LDA": 0.0, "HSE06": 0.0, "methods_agree_on_the_sign": "too close to tell"}, "the polar phase's e33, in C/m²": {"r²SCAN+rVV10": -0.08, "r²SCAN": -0.07, "PBEsol": -0.08, "LDA": -0.1, "HSE06": -0.07, "methods_agree_on_the_sign": "yes"}, "the polar phase's d33 with its plane clamped, in pm/V": {"r²SCAN+rVV10": -0.26, "r²SCAN": -0.21, "PBEsol": -0.26, "LDA": -0.33, "HSE06": -0.2, "methods_agree_on_the_sign": "yes"}, "the tetragonal phase's mean static permittivity": {"r²SCAN+rVV10": 3.6, "r²SCAN": 11.6, "PBEsol": 2.8, "LDA": 1.2, "HSE06": 3.6, "methods_agree_on_the_sign": "yes"}, "the monoclinic phase's mean static permittivity": {"r²SCAN+rVV10": 0.0, "r²SCAN": 0.0, "PBEsol": 0.0, "LDA": 0.1, "HSE06": 0.0, "methods_agree_on_the_sign": "too close to tell"}}, "r²SCAN+rVV10_structure_of_the_polar_phase": {"cell_A": [[10.505, 0.0, 0.0], [0.0, 10.093, 0.0], [0.0, 0.0, 10.14]], "fractional_positions": {"Ce": "0.9889 0.9983 0.9963; 0.9889 0.9983 0.4963", "Hf": "0.0155 0.7540 0.7472; 0.0155 0.7540 0.2472; 0.9826 0.4906 0.0010; 0.9826 0.4906 0.5010; 0.0164 0.2646 0.7525; 0.0164 0.2646 0.2525; 0.7621 0.9894 0.7479; 0.7621 0.9894 0.2479; 0.7336 0.7580 0.9999; 0.7336 0.7580 0.4999; 0.7653 0.4909 0.7497; 0.7653 0.4909 0.2497; 0.7297 0.2602 0.9995; 0.7297 0.2602 0.4995; 0.4828 0.9908 0.0004; 0.4828 0.9908 0.5004; 0.5164 0.7578 0.7500; 0.5164 0.7578 0.2500; 0.4843 0.4915 0.0006; 0.4843 0.4915 0.5006; 0.5155 0.2573 0.7505; 0.5155 0.2573 0.2505; 0.2674 0.9893 0.7513; 0.2674 0.9893 0.2513; 0.2357 0.7548 0.9990; 0.2357 0.7548 0.4990; 0.2676 0.4910 0.7517; 0.2676 0.4910 0.2517; 0.2361 0.2614 0.0026; 0.2361 0.2614 0.5026", "O": "0.8641 0.8518 0.8711; 0.8761 0.8475 0.6270; 0.8641 0.8518 0.3711; 0.8761 0.8475 0.1270; 0.9340 0.5858 0.8178; 0.8148 0.5871 0.5675; 0.9340 0.5858 0.3178; 0.8148 0.5871 0.0675; 0.8657 0.3541 0.8763; 0.8820 0.3553 0.6260; 0.8657 0.3541 0.3763; 0.8820 0.3553 0.1260; 0.9284 0.0914 0.7996; 0.8056 0.0904 0.5663; 0.9284 0.0914 0.2996; 0.8056 0.0904 0.0663; 0.6154 0.8938 0.8745; 0.6306 0.8946 0.6234; 0.6154 0.8938 0.3745; 0.6306 0.8946 0.1234; 0.6833 0.6591 0.8185; 0.5666 0.6593 0.5699; 0.6833 0.6591 0.3185; 0.5666 0.6593 0.0699; 0.6157 0.3948 0.8748; 0.6317 0.3946 0.6256; 0.6157 0.3948 0.3748; 0.6317 0.3946 0.1256; 0.6802 0.1595 0.8198; 0.5617 0.1615 0.5694; 0.6802 0.1595 0.3198; 0.5617 0.1615 0.0694; 0.3677 0.8540 0.8754; 0.3852 0.8549 0.6250; 0.3677 0.8540 0.3754; 0.3852 0.8549 0.1250; 0.4339 0.5899 0.8214; 0.3176 0.5884 0.5709; 0.4339 0.5899 0.3214; 0.3176 0.5884 0.0709; 0.3671 0.3544 0.8749; 0.3831 0.3550 0.6253; 0.3671 0.3544 0.3749; 0.3831 0.3550 0.1253; 0.4313 0.0897 0.8206; 0.3136 0.0889 0.5714; 0.4313 0.0897 0.3206; 0.3136 0.0889 0.0714; 0.1221 0.8850 0.8696; 0.1402 0.8859 0.6276; 0.1221 0.8850 0.3696; 0.1402 0.8859 0.1276; 0.1828 0.6549 0.8203; 0.0648 0.6598 0.5668; 0.1828 0.6549 0.3203; 0.0648 0.6598 0.0668; 0.1186 0.3939 0.8791; 0.1333 0.4001 0.6286; 0.1186 0.3939 0.3791; 0.1333 0.4001 0.1287; 0.1768 0.1529 0.8296; 0.0696 0.1745 0.5766; 0.1768 0.1529 0.3296; 0.0696 0.1745 0.0766"}}, "notes_on_the_results": {"doubts": ["The methods disagree widely on the tetragonal phase's mean static permittivity: from 51.9 to 130.3."]}, "run_times": ["one phase's search with PET-MAD, and its r²SCAN+rVV10 relaxations in our DFT code, 6 runs (96 atoms): 161 to 294 s each on 8 vCPUs (AMD EPYC, Intel Xeon).", "r²SCAN+rVV10 relaxations and responses to fields and strains, for 3 phases, in our DFT code (96 atoms): 4,484 s on 16 vCPUs (AMD EPYC).", "the phases relaxed again in r²SCAN, in our DFT code, with steps from PET-MAD (96 atoms): 175 s on 8 vCPUs (AMD EPYC).", "r²SCAN relaxations and responses to fields and strains, for 3 phases, in our DFT code (96 atoms): 2,415 s on 16 vCPUs (AMD EPYC).", "the phases relaxed again in PBEsol, in our DFT code, with steps from PET-MAD (96 atoms): 116 s on 8 vCPUs (AMD EPYC).", "PBEsol relaxations and responses to fields and strains, for 3 phases, in our DFT code (96 atoms): 2,569 s on 16 vCPUs (Intel Xeon).", "the phases relaxed again in LDA, in our DFT code, with steps from PET-MAD (96 atoms): 196 s on 8 vCPUs (AMD EPYC).", "LDA relaxations and responses to fields and strains, for 3 phases, in our DFT code (96 atoms): 1,880 s on 16 vCPUs (AMD EPYC).", "HSE06 relaxations and responses to fields and strains, for 3 phases, in our DFT code (96 atoms): 503 s on one H200."]}